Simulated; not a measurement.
{"series": "Crystals in Fmmm with 4 B, 1+2+2 Rh and 2 X in the primitive cell: Hall coefficients", "what_changes": "the element X, and at times its site or the structure's type", "about": "These values are gathered from the members' own records, and the series may have further members that aren't given here. A pair of members is compared in the methods that have both. The methods disagree on it if two put it in opposite orders, each by more than any stated margin, and it's otherwise too close to tell if one is within that margin. Signs are counted likewise. A percentage is null where the mean size is within the margin. Agreement between methods doesn't show that they're right.", "quantities": [{"quantity": "the mean weak-field Hall coefficient at 295 K, for equal mean free paths, in 1e-10 m³/C", "methods_and_checks": ["Plane-wave PAW DFT, on perfect crystals at zero pressure, some of which may really be disordered, or stable only at another pressure or temperature. The main method is r²SCAN. Every method takes the main one's 0 K lattice. The transport is semiclassical, and the scattering isn't calculated: all states are assumed to have equal paths. The mean is a third of the Hall tensor's trace, and is negative for electrons. Our Hall coefficients missed their lab check, which was fixed beforehand for equal paths. In 15 nonmagnetic compounds at room temperature, two of them silicides and none an aluminide, the main method's differed from the measured ones by a median 59%, with one sign wrong, and 5 of 14 elements' signs were wrong too. For equal times the compounds' differed by 57%, with no sign wrong. With the phonons' own scattering they differed by 39%, with no sign wrong, in the 14 that gave a value. Most of the measurements are of films or were read off figures, and three doubtful ones were left out. Other studies of three of our worst misses, which we looked for only afterwards, differ from those used by up to tenfold and lie nearer to ours, so these figures may overstate our errors up to twofold."], "members": [{"member": "Ca2Rh5B4 (Fmmm)", "r²SCAN": 4.74, "PBEsol": 4.68, "LAK": 5.11, "HSE06": 4.54, "r²SCAN with spin–orbit coupling": 4.49}, {"member": "Sr2Rh5B4 (Fmmm)", "r²SCAN": 4.64, "PBEsol": 4.43, "LAK": 4.75, "HSE06": 4.73, "r²SCAN with spin–orbit coupling": 4.49}], "agreement": {"margin": 0.05, "all methods": {"on_each_member's_sign": {"agree": 2, "disagree": 0}, "on_each_pair's_order": {"agree": 0, "disagree": 1}}, "PBEsol against r²SCAN": {"on_each_member's_sign": {"agree": 2, "disagree": 0}, "on_each_pair's_order": {"agree": 1, "disagree": 0}, "mean_difference": -0.135, "mean_absolute_difference_as_percent_of_the_mean_size": 2.9, "mean_absolute_difference_in_changes_between_members_as_percent_of_their_mean_size": 150.0}, "LAK against r²SCAN": {"on_each_member's_sign": {"agree": 2, "disagree": 0}, "on_each_pair's_order": {"agree": 1, "disagree": 0}, "mean_difference": 0.24, "mean_absolute_difference_as_percent_of_the_mean_size": 5.1, "mean_absolute_difference_in_changes_between_members_as_percent_of_their_mean_size": 260.0}, "HSE06 against r²SCAN": {"on_each_member's_sign": {"agree": 2, "disagree": 0}, "on_each_pair's_order": {"agree": 0, "disagree": 1}, "mean_difference": -0.055, "mean_absolute_difference_as_percent_of_the_mean_size": 3.1, "mean_absolute_difference_in_changes_between_members_as_percent_of_their_mean_size": 290.0}, "r²SCAN with spin–orbit coupling against r²SCAN": {"on_each_member's_sign": {"agree": 2, "disagree": 0}, "on_each_pair's_order": {"agree": 0, "disagree": 0, "too_close_to_tell": 1}, "mean_difference": -0.2, "mean_absolute_difference_as_percent_of_the_mean_size": 4.3, "mean_absolute_difference_in_changes_between_members_as_percent_of_their_mean_size": 100.0}}}, {"quantity": "the mean weak-field Hall coefficient at 295 K, for equal relaxation times, in 1e-10 m³/C", "methods_and_checks": ["Plane-wave PAW DFT, on perfect crystals at zero pressure, some of which may really be disordered, or stable only at another pressure or temperature. The main method is r²SCAN. Every method takes the main one's 0 K lattice. The transport is semiclassical, and the scattering isn't calculated: all states are assumed to have equal times. The mean is a third of the Hall tensor's trace, and is negative for electrons. Our Hall coefficients missed their lab check, which was fixed beforehand for equal paths. In 15 nonmagnetic compounds at room temperature, two of them silicides and none an aluminide, the main method's differed from the measured ones by a median 59%, with one sign wrong, and 5 of 14 elements' signs were wrong too. For equal times the compounds' differed by 57%, with no sign wrong. With the phonons' own scattering they differed by 39%, with no sign wrong, in the 14 that gave a value. Most of the measurements are of films or were read off figures, and three doubtful ones were left out. Other studies of three of our worst misses, which we looked for only afterwards, differ from those used by up to tenfold and lie nearer to ours, so these figures may overstate our errors up to twofold."], "members": [{"member": "Ca2Rh5B4 (Fmmm)", "r²SCAN": 5.03, "PBEsol": 5.12, "LAK": 5.11, "HSE06": 4.97, "r²SCAN with spin–orbit coupling": 5.14}, {"member": "Sr2Rh5B4 (Fmmm)", "r²SCAN": 6.07, "PBEsol": 6.13, "LAK": 5.92, "HSE06": 6.67, "r²SCAN with spin–orbit coupling": 6.12}], "agreement": {"margin": 0.05, "all methods": {"on_each_member's_sign": {"agree": 2, "disagree": 0}, "on_each_pair's_order": {"agree": 1, "disagree": 0}}, "PBEsol against r²SCAN": {"on_each_member's_sign": {"agree": 2, "disagree": 0}, "on_each_pair's_order": {"agree": 1, "disagree": 0}, "mean_difference": 0.075, "mean_absolute_difference_as_percent_of_the_mean_size": 1.4, "mean_absolute_difference_in_changes_between_members_as_percent_of_their_mean_size": 2.9}, "LAK against r²SCAN": {"on_each_member's_sign": {"agree": 2, "disagree": 0}, "on_each_pair's_order": {"agree": 1, "disagree": 0}, "mean_difference": -0.035, "mean_absolute_difference_as_percent_of_the_mean_size": 2.1, "mean_absolute_difference_in_changes_between_members_as_percent_of_their_mean_size": 22.1}, "HSE06 against r²SCAN": {"on_each_member's_sign": {"agree": 2, "disagree": 0}, "on_each_pair's_order": {"agree": 1, "disagree": 0}, "mean_difference": 0.27, "mean_absolute_difference_as_percent_of_the_mean_size": 5.9, "mean_absolute_difference_in_changes_between_members_as_percent_of_their_mean_size": 63.5}, "r²SCAN with spin–orbit coupling against r²SCAN": {"on_each_member's_sign": {"agree": 2, "disagree": 0}, "on_each_pair's_order": {"agree": 1, "disagree": 0}, "mean_difference": 0.08, "mean_absolute_difference_as_percent_of_the_mean_size": 1.4, "mean_absolute_difference_in_changes_between_members_as_percent_of_their_mean_size": 5.8}}}, {"quantity": "the transverse magnetoresistance at 295 K, in 10 T and for a path of 10 nm, in %", "methods_and_checks": ["Plane-wave PAW DFT, on perfect crystals at zero pressure, some of which may really be disordered, or stable only at another pressure or temperature. The main method is r²SCAN. Every method takes the main one's 0 K lattice. The transport is semiclassical, and the scattering isn't calculated: all states are assumed to have equal paths. It's a mean over three axes at right angles, and has no lab check."], "members": [{"member": "Ca2Rh5B4 (Fmmm)", "r²SCAN": 1.6, "PBEsol": 1.5, "LAK": 1.5, "HSE06": 1.5, "r²SCAN with spin–orbit coupling": 1.4}, {"member": "Sr2Rh5B4 (Fmmm)", "r²SCAN": 1.6, "PBEsol": 1.6, "LAK": 1.5, "HSE06": 1.2, "r²SCAN with spin–orbit coupling": 1.5}], "agreement": {"margin": 0.01, "all methods": {"on_each_member's_sign": {"agree": 2, "disagree": 0}, "on_each_pair's_order": {"agree": 0, "disagree": 1}}, "PBEsol against r²SCAN": {"on_each_member's_sign": {"agree": 2, "disagree": 0}, "on_each_pair's_order": {"agree": 0, "disagree": 0, "too_close_to_tell": 1}, "mean_difference": -0.05, "mean_absolute_difference_as_percent_of_the_mean_size": 3.1, "mean_absolute_difference_in_changes_between_members_as_percent_of_their_mean_size": null}, "LAK against r²SCAN": {"on_each_member's_sign": {"agree": 2, "disagree": 0}, "on_each_pair's_order": {"agree": 0, "disagree": 0, "too_close_to_tell": 1}, "mean_difference": -0.1, "mean_absolute_difference_as_percent_of_the_mean_size": 6.3, "mean_absolute_difference_in_changes_between_members_as_percent_of_their_mean_size": null}, "HSE06 against r²SCAN": {"on_each_member's_sign": {"agree": 2, "disagree": 0}, "on_each_pair's_order": {"agree": 0, "disagree": 0, "too_close_to_tell": 1}, "mean_difference": -0.25, "mean_absolute_difference_as_percent_of_the_mean_size": 15.6, "mean_absolute_difference_in_changes_between_members_as_percent_of_their_mean_size": null}, "r²SCAN with spin–orbit coupling against r²SCAN": {"on_each_member's_sign": {"agree": 2, "disagree": 0}, "on_each_pair's_order": {"agree": 0, "disagree": 0, "too_close_to_tell": 1}, "mean_difference": -0.15, "mean_absolute_difference_as_percent_of_the_mean_size": 9.4, "mean_absolute_difference_in_changes_between_members_as_percent_of_their_mean_size": null}}}]}